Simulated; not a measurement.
{"material": "amorphous Tm₀.₉Hf₀.₁O₁.₅₅ on 4H-SiC", "family": "amorphous insulators on GaN and silicon carbide", "design": {"channel": "4H-SiC", "host": "Tm", "guest": "Hf", "share": 0.1, "nitrogen": 0}, "what": "one periodic stack of partly crystallised Tm₀.₉Hf₀.₁O₁.₅₅ and 4H-SiC(0001), with two interfaces", "formula": "Hf4Tm32C120H24O68Si120", "method": "Quenched from the melt with the learned potential PET-MAD, and partly relaxed in r²SCAN (our DFT code) with the channel's inner planes held. The barriers use this stack's line-up, HSE06 edges for the channel, and dielectric-dependent PBE0 edges for the vibrating glass. The channel is two mirrored halves, whose backs are capped with hydrogen and face each other across a gap.", "check_against_measurements": {"summary": "Barriers for holes were compared with 18 photoemission values from three groups, mostly of simple oxides on GaN. A change of insulator within one group's values was 0.63 eV off, against 1.03 eV for predicting no change, but among the metal oxides alone it was hardly better than predicting no change. Barriers for electrons failed the same check (1.6 eV off, no better than no change), and oxynitrides, the interface's own dipole and the other properties are unchecked.", "properties": {"barrier for holes": {"bar": "missed, with an error in a change of 0.63 eV, where 0.5 was allowed and predicting no change gives 1.03", "least_change_taken_as_resolved": "0.65 eV"}}, "failed": {"barrier for electrons": "an error in a change of 1.63 eV, against a bar of 0.50 and 1.60 for predicting no change"}}, "known_limit": "Against 12 measured cases on GaN and SiC, ten of this method's conduction edges were within about 0.8 eV, as often high as low. MgO's was about 3 eV too low, and that of an oxide of Al and Ti 1.5 eV too high. So a change in the barrier for electrons between insulators was no better than predicting none. Where our DFT code holds a lanthanide's 4f shell in the core, it uses pslibrary's PAW files with an added f projector. That projector was set by agreement with VASP, so a repeat in VASP isn't wholly independent.", "caveats": ["The learned potential treated Tm as Lu. DFT has Tm with its 4f shell in the core, so the edges leave out any 4f levels.", "By our own rule, a cell is partly crystallised if its cations' strongest Bragg peak is over half a perfect crystal's. Glassy ones have 0.15 to 0.4 of it, and some lie between.", "The hybrid's gaps of these glasses can miss those of real films by about 2 eV either way. Silica's is 9.9 eV against a measured 8.9 (Afanas'ev and Stesmans, 2000), and MgO's barriers on GaN are 2.3 eV for holes and 0.1 for electrons, against a measured 1.2 and 2.8 (Supardan and colleagues, 2019)."], "quench_ps": 13.8, "partly_crystallised": true, "strongest_bragg_peak_of_the_cations": 0.71, "barriers_ev": {"electrons": 0.406, "holes": 2.324}, "r2scan_gap_at_one_k_point_ev": 2.643, "largest_force_left_ev_angstrom": 0.234, "structure_from_learned_potential": {"lattice_angstrom": [[9.228, 5.328, 0.0], [-9.228, 5.328, 0.0], [0.0, 0.0, 44.586]], "sites_fractional": [["Si", 0.9927, 0.5007, 0.6128], ["Si", 0.1603, 0.8327, 0.615], ["Si", 0.9919, 0.999, 0.6145], ["Si", 0.1631, 0.3312, 0.6142], ["Si", 0.3227, 0.6624, 0.6145], ["Si", 0.3283, 0.1663, 0.6148], ["Si", 0.4952, 0.5018, 0.6143], ["Si", 0.659, 0.8312, 0.6141], ["Si", 0.4962, 0.0024, 0.6171], ["Si", 0.6623, 0.3347, 0.6141], ["Si", 0.8262, 0.6686, 0.6142], ["Si", 0.8298, 0.165, 0.6145], ["C", 0.1606, 0.6668, 0.6], ["C", 0.3298, 1.0, 0.6014], ["C", 0.1615, 0.1643, 0.6006], ["C", 0.3283, 0.4988, 0.6002], ["C", 0.4925, 0.8329, 0.6018], ["C", 0.4953, 0.3336, 0.6009], ["C", 0.6603, 0.6669, 0.5999], ["C", 0.8265, 0.9982, 0.6003], ["C", 0.6635, 0.1671, 0.6013], ["C", 0.8267, 0.5007, 0.5999], ["C", 0.9954, 0.8344, 0.6006], ["C", 0.996, 0.3327, 0.6007], ["Si", 0.1659, 0.667, 0.5579], ["Si", 0.3329, 0.9999, 0.5587], ["Si", 0.1659, 0.166, 0.5582], ["Si", 0.3326, 0.4998, 0.558], ["Si", 0.4985, 0.8335, 0.5587], ["Si", 0.4992, 0.3334, 0.5583], ["Si", 0.6655, 0.6667, 0.5579], ["Si", 0.8321, 0.9996, 0.558], ["Si", 0.6659, 0.1664, 0.5585], ["Si", 0.832, 0.5001, 0.5578], ["Si", 0.9995, 0.8338, 0.5583], ["Si", 0.9993, 0.333, 0.5581], ["C", 0.1667, 0.5, 0.5442], ["C", 0.3333, 0.8333, 0.5442], ["C", 0.1667, 1.0, 0.5442], ["C", 0.3333, 0.3333, 0.5442], ["C", 0.5, 0.6667, 0.5442], ["C", 0.5, 0.1667, 0.5442], ["C", 0.6667, 0.5, 0.5442], ["C", 0.8333, 0.8333, 0.5442], ["C", 0.6667, 1.0, 0.5442], ["C", 0.8333, 0.3333, 0.5442], ["C", 0.0, 0.6667, 0.5442], ["C", 0.0, 0.1667, 0.5442], ["Si", 0.1667, 0.5, 0.5017], ["Si", 0.3333, 0.8333, 0.5017], ["Si", 0.1667, 1.0, 0.5017], ["Si", 0.3333, 0.3333, 0.5017], ["Si", 0.5, 0.6667, 0.5017], ["Si", 0.5, 0.1667, 0.5017], ["Si", 0.6667, 0.5, 0.5017], ["Si", 0.8333, 0.8333, 0.5017], ["Si", 0.6667, 1.0, 0.5017], ["Si", 0.8333, 0.3333, 0.5017], ["Si", 0.0, 0.6667, 0.5017], ["Si", 0.0, 0.1667, 0.5017], ["C", 0.1667, 0.6667, 0.4875], ["C", 0.3333, 0.0, 0.4875], ["C", 0.1667, 0.1667, 0.4875], ["C", 0.3333, 0.5, 0.4875], ["C", 0.5, 0.8333, 0.4875], ["C", 0.5, 0.3333, 0.4875], ["C", 0.6667, 0.6667, 0.4875], ["C", 0.8333, 0.0, 0.4875], ["C", 0.6667, 0.1667, 0.4875], ["C", 0.8333, 0.5, 0.4875], ["C", 0.0, 0.8333, 0.4875], ["C", 0.0, 0.3333, 0.4875], ["Si", 0.1667, 0.6667, 0.4452], ["Si", 0.3333, 0.0, 0.4452], ["Si", 0.1667, 0.1667, 0.4452], ["Si", 0.3333, 0.5, 0.4452], ["Si", 0.5, 0.8333, 0.4452], ["Si", 0.5, 0.3333, 0.4452], ["Si", 0.6667, 0.6667, 0.4452], ["Si", 0.8333, 0.0, 0.4452], ["Si", 0.6667, 0.1667, 0.4452], ["Si", 0.8333, 0.5, 0.4452], ["Si", 0.0, 0.8333, 0.4452], ["Si", 0.0, 0.3333, 0.4452], ["C", 1.0, 0.5, 0.4312], ["C", 0.1667, 0.8333, 0.4312], ["C", 0.0, 0.0, 0.4312], ["C", 0.1667, 0.3333, 0.4312], ["C", 0.3333, 0.6667, 0.4312], ["C", 0.3333, 0.1667, 0.4312], ["C", 0.5, 0.5, 0.4312], ["C", 0.6667, 0.8333, 0.4312], ["C", 0.5, 1.0, 0.4312], ["C", 0.6667, 0.3333, 0.4312], ["C", 0.8333, 0.6667, 0.4312], ["C", 0.8333, 0.1667, 0.4312], ["Si", 1.0, 0.5, 0.3887], ["Si", 0.1667, 0.8333, 0.3887], ["Si", 0.0, 0.0, 0.3887], ["Si", 0.1667, 0.3333, 0.3887], ["Si", 0.3333, 0.6667, 0.3887], ["Si", 0.3333, 0.1667, 0.3887], ["Si", 0.5, 0.5, 0.3887], ["Si", 0.6667, 0.8333, 0.3887], ["Si", 0.5, 1.0, 0.3887], ["Si", 0.6667, 0.3333, 0.3887], ["Si", 0.8333, 0.6667, 0.3887], ["Si", 0.8333, 0.1667, 0.3887], ["C", 0.1667, 0.6667, 0.3746], ["C", 0.3333, 0.0, 0.3746], ["C", 0.1667, 0.1667, 0.3746], ["C", 0.3333, 0.5, 0.3746], ["C", 0.5, 0.8333, 0.3746], ["C", 0.5, 0.3333, 0.3746], ["C", 0.6667, 0.6667, 0.3746], ["C", 0.8333, 0.0, 0.3746], ["C", 0.6667, 0.1667, 0.3746], ["C", 0.8333, 0.5, 0.3746], ["C", 0.0, 0.8333, 0.3746], ["C", 0.0, 0.3333, 0.3746], ["H", 0.1667, 0.6667, 0.3506], ["H", 0.3333, 0.0, 0.3506], ["H", 0.1667, 0.1667, 0.3506], ["H", 0.3333, 0.5, 0.3506], ["H", 0.5, 0.8333, 0.3506], ["H", 0.5, 0.3333, 0.3506], ["H", 0.6667, 0.6667, 0.3506], ["H", 0.8333, 0.0, 0.3506], ["H", 0.6667, 0.1667, 0.3506], ["H", 0.8333, 0.5, 0.3506], ["H", 0.0, 0.8333, 0.3506], ["H", 0.0, 0.3333, 0.3506], ["Si", 0.9984, 0.5044, 0.0006], ["Si", 0.1628, 0.8344, 0.9999], ["Si", 0.0068, 0.0053, 0.9998], ["Si", 0.168, 0.3375, 0.0], ["Si", 0.3333, 0.6703, 0.9999], ["Si", 0.3408, 0.1714, 0.9993], ["Si", 0.5039, 0.5029, 0.0025], ["Si", 0.6665, 0.8318, 0.999], ["Si", 0.5025, 0.0022, 0.9996], ["Si", 0.6713, 0.3356, 0.001], ["Si", 0.8316, 0.6698, 0.9998], ["Si", 0.8374, 0.1662, 0.9993], ["C", 0.1671, 0.6693, 0.014], ["C", 0.334, 0.0009, 0.0132], ["C", 0.1724, 0.1723, 0.0137], ["C", 0.334, 0.5034, 0.0139], ["C", 0.5013, 0.8349, 0.0135], ["C", 0.5039, 0.335, 0.0148], ["C", 0.668, 0.6701, 0.0152], ["C", 0.8351, 0.9995, 0.0132], ["C", 0.6702, 0.1671, 0.0137], ["C", 0.834, 0.504, 0.0147], ["C", 0.9995, 0.8359, 0.0141], ["C", 0.0005, 0.3359, 0.0135], ["Si", 0.1669, 0.6673, 0.0565], ["Si", 0.3333, 0.0001, 0.0561], ["Si", 0.1678, 0.1677, 0.0563], ["Si", 0.333, 0.5006, 0.0566], ["Si", 0.5003, 0.8336, 0.0563], ["Si", 0.5005, 0.3332, 0.0568], ["Si", 0.6674, 0.6678, 0.0569], ["Si", 0.8334, 0.9995, 0.056], ["Si", 0.6673, 0.1664, 0.0563], ["Si", 0.8333, 0.5009, 0.0567], ["Si", 0.9998, 0.8338, 0.0564], ["Si", 0.9998, 0.3335, 0.0563], ["C", 0.1667, 0.5, 0.0705], ["C", 0.3333, 0.8333, 0.0705], ["C", 0.1667, 1.0, 0.0705], ["C", 0.3333, 0.3333, 0.0705], ["C", 0.5, 0.6667, 0.0705], ["C", 0.5, 0.1667, 0.0705], ["C", 0.6667, 0.5, 0.0705], ["C", 0.8333, 0.8333, 0.0705], ["C", 0.6667, 1.0, 0.0705], ["C", 0.8333, 0.3333, 0.0705], ["C", 0.0, 0.6667, 0.0705], ["C", 0.0, 0.1667, 0.0705], ["Si", 0.1667, 0.5, 0.1129], ["Si", 0.3333, 0.8333, 0.1129], ["Si", 0.1667, 1.0, 0.1129], ["Si", 0.3333, 0.3333, 0.1129], ["Si", 0.5, 0.6667, 0.1129], ["Si", 0.5, 0.1667, 0.1129], ["Si", 0.6667, 0.5, 0.1129], ["Si", 0.8333, 0.8333, 0.1129], ["Si", 0.6667, 1.0, 0.1129], ["Si", 0.8333, 0.3333, 0.1129], ["Si", 0.0, 0.6667, 0.1129], ["Si", 0.0, 0.1667, 0.1129], ["C", 0.1667, 0.6667, 0.1271], ["C", 0.3333, 0.0, 0.1271], ["C", 0.1667, 0.1667, 0.1271], ["C", 0.3333, 0.5, 0.1271], ["C", 0.5, 0.8333, 0.1271], ["C", 0.5, 0.3333, 0.1271], ["C", 0.6667, 0.6667, 0.1271], ["C", 0.8333, 0.0, 0.1271], ["C", 0.6667, 0.1667, 0.1271], ["C", 0.8333, 0.5, 0.1271], ["C", 0.0, 0.8333, 0.1271], ["C", 0.0, 0.3333, 0.1271], ["Si", 0.1667, 0.6667, 0.1694], ["Si", 0.3333, 0.0, 0.1694], ["Si", 0.1667, 0.1667, 0.1694], ["Si", 0.3333, 0.5, 0.1694], ["Si", 0.5, 0.8333, 0.1694], ["Si", 0.5, 0.3333, 0.1694], ["Si", 0.6667, 0.6667, 0.1694], ["Si", 0.8333, 0.0, 0.1694], ["Si", 0.6667, 0.1667, 0.1694], ["Si", 0.8333, 0.5, 0.1694], ["Si", 0.0, 0.8333, 0.1694], ["Si", 0.0, 0.3333, 0.1694], ["C", 1.0, 0.5, 0.1834], ["C", 0.1667, 0.8333, 0.1834], ["C", 0.0, 0.0, 0.1834], ["C", 0.1667, 0.3333, 0.1834], ["C", 0.3333, 0.6667, 0.1834], ["C", 0.3333, 0.1667, 0.1834], ["C", 0.5, 0.5, 0.1834], ["C", 0.6667, 0.8333, 0.1834], ["C", 0.5, 1.0, 0.1834], ["C", 0.6667, 0.3333, 0.1834], ["C", 0.8333, 0.6667, 0.1834], ["C", 0.8333, 0.1667, 0.1834], ["Si", 1.0, 0.5, 0.2259], ["Si", 0.1667, 0.8333, 0.2259], ["Si", 0.0, 0.0, 0.2259], ["Si", 0.1667, 0.3333, 0.2259], ["Si", 0.3333, 0.6667, 0.2259], ["Si", 0.3333, 0.1667, 0.2259], ["Si", 0.5, 0.5, 0.2259], ["Si", 0.6667, 0.8333, 0.2259], ["Si", 0.5, 1.0, 0.2259], ["Si", 0.6667, 0.3333, 0.2259], ["Si", 0.8333, 0.6667, 0.2259], ["Si", 0.8333, 0.1667, 0.2259], ["C", 0.1667, 0.6667, 0.24], ["C", 0.3333, 0.0, 0.24], ["C", 0.1667, 0.1667, 0.24], ["C", 0.3333, 0.5, 0.24], ["C", 0.5, 0.8333, 0.24], ["C", 0.5, 0.3333, 0.24], ["C", 0.6667, 0.6667, 0.24], ["C", 0.8333, 0.0, 0.24], ["C", 0.6667, 0.1667, 0.24], ["C", 0.8333, 0.5, 0.24], ["C", 0.0, 0.8333, 0.24], ["C", 0.0, 0.3333, 0.24], ["H", 0.1667, 0.6667, 0.264], ["H", 0.3333, 0.0, 0.264], ["H", 0.1667, 0.1667, 0.264], ["H", 0.3333, 0.5, 0.264], ["H", 0.5, 0.8333, 0.264], ["H", 0.5, 0.3333, 0.264], ["H", 0.6667, 0.6667, 0.264], ["H", 0.8333, 0.0, 0.264], ["H", 0.6667, 0.1667, 0.264], ["H", 0.8333, 0.5, 0.264], ["H", 0.0, 0.8333, 0.264], ["H", 0.0, 0.3333, 0.264], ["O", 0.3667, 0.7668, 0.8476], ["Tm", 0.4499, 0.1498, 0.8664], ["Tm", 0.0177, 0.207, 0.7887], ["O", 0.6775, 0.3327, 0.9645], ["Tm", 0.3053, 0.9477, 0.8038], ["O", 0.6534, 0.8276, 0.6514], ["O", 0.3876, 0.4099, 0.9147], ["O", 0.802, 0.0838, 0.7723], ["O", 0.2598, 0.6036, 0.7123], ["Tm", 0.5668, 0.9146, 0.8719], ["O", 0.0623, 0.8315, 0.8978], ["O", 0.8449, 0.1595, 0.9621], ["O", 0.9589, 0.9781, 0.7092], ["O", 0.835, 0.7945, 0.8534], ["Tm", 0.1795, 0.7519, 0.869], ["Tm", 0.2107, 0.2073, 0.9353], ["O", 0.5647, 0.2429, 0.9057], ["Tm", 0.6219, 0.6353, 0.7427], ["O", 0.5621, 0.7236, 0.8934], ["O", 0.2392, 0.2733, 0.7664], ["O", 0.1619, 0.3249, 0.6509], ["Tm", 0.7921, 0.3958, 0.871], ["O", 0.5723, 0.4248, 0.758], ["Tm", 0.6111, 0.9555, 0.7428], ["O", 0.1079, 0.436, 0.7691], ["O", 0.6593, 0.3353, 0.6515], ["O", 0.6606, 0.8214, 0.9617], ["O", 0.7455, 0.0919, 0.706], ["O", 0.8025, 0.6316, 0.7178], ["Hf", 0.2624, 0.4479, 0.7425], ["O", 0.6318, 0.1456, 0.8526], ["Tm", 0.4748, 0.6337, 0.9352], ["O", 0.9767, 0.006, 0.6513], ["O", 0.1262, 0.3102, 0.7102], ["O", 0.6565, 0.9164, 0.8265], ["O", 0.9946, 0.5145, 0.9639], ["Hf", 0.7929, 0.8536, 0.8135], ["O", 0.4987, 0.9506, 0.785], ["O", 0.0404, 0.0983, 0.9031], ["O", 0.397, 0.9461, 0.8937], ["O", 0.4467, 0.1838, 0.8014], ["Tm", 0.587, 0.4132, 0.8057], ["Tm", 0.4691, 0.662, 0.6811], ["O", 0.232, 0.9744, 0.8474], ["Tm", 0.9609, 0.6674, 0.9303], ["O", 0.0239, 0.0231, 0.9633], ["Tm", 0.8456, 0.9833, 0.9339], ["Tm", 0.682, 0.1711, 0.9328], ["O", 0.7568, 0.5517, 0.9023], ["O", 0.6146, 0.2748, 0.7113], ["O", 0.7633, 0.3834, 0.7918], ["Tm", 0.9847, 0.8316, 0.743], ["Tm", 0.5814, 0.4086, 0.933], ["O", 0.4942, 0.5076, 0.6512], ["Tm", 0.1413, 0.1542, 0.6839], ["Hf", 0.7453, 0.2533, 0.6827], ["O", 0.1652, 0.3439, 0.9625], ["Tm", 0.0066, 0.5165, 0.8024], ["O", 0.6436, 0.8102, 0.7113], ["Tm", 0.642, 0.6106, 0.8679], ["Tm", 0.224, 0.7402, 0.745], ["O", 0.9819, 0.5704, 0.8489], ["Tm", 0.0403, 0.9708, 0.866], ["Tm", 0.3209, 0.9642, 0.6853], ["O", 0.5137, 0.5101, 0.9663], ["O", 0.4462, 0.4885, 0.7105], ["O", 0.9828, 0.5016, 0.6494], ["O", 0.1533, 0.8266, 0.6517], ["O", 0.504, 0.002, 0.9625], ["O", 0.8762, 0.3503, 0.9093], ["O", 0.4348, 0.6456, 0.7614], ["O", 0.9059, 0.4267, 0.7027], ["Tm", 0.3698, 0.1884, 0.7545], ["O", 0.327, 0.1712, 0.6519], ["O", 0.7134, 0.0252, 0.9072], ["Tm", 0.7877, 0.4504, 0.7434], ["O", 0.2283, 0.7188, 0.7948], ["O", 0.8207, 0.6741, 0.6501], ["O", 0.9861, 0.6318, 0.7609], ["O", 0.5917, 0.3912, 0.8532], ["Tm", 0.7023, 0.1493, 0.8071], ["Tm", 0.4412, 0.7371, 0.8063], ["O", 0.9299, 0.292, 0.8187], ["O", 0.499, 0.0145, 0.6538], ["O", 0.1652, 0.6447, 0.9119], ["O", 0.3046, 0.6426, 0.6511], ["O", 0.2059, 0.9578, 0.764], ["O", 0.3173, 0.153, 0.7072], ["O", 0.1202, 0.8017, 0.7098], ["O", 0.4154, 0.915, 0.7219], ["O", 0.1486, 0.8268, 0.963], ["Hf", 0.8015, 0.9647, 0.6828], ["O", 0.8249, 0.6702, 0.9635], ["Tm", 0.4931, 0.3465, 0.6826], ["Tm", 0.1162, 0.4598, 0.6798], ["Tm", 0.9541, 0.6535, 0.6801], ["O", 0.9892, 0.0287, 0.8186], ["O", 0.3329, 0.6756, 0.9622], ["O", 0.7983, 0.7909, 0.771], ["Tm", 0.07, 0.4351, 0.9313], ["Tm", 0.3193, 0.8526, 0.936], ["O", 0.5948, 0.6277, 0.8188], ["O", 0.8289, 0.1583, 0.652], ["O", 0.3558, 0.1819, 0.9626]]}, "structure_after_r2scan": {"lattice_angstrom": [[9.228, 5.328, 0.0], [-9.228, 5.328, 0.0], [0.0, 0.0, 44.586]], "sites_fractional": [["Si", 0.9998, 0.5014, 0.6139], ["Si", 0.1597, 0.832, 0.615], ["Si", 0.992, 0.9985, 0.6133], ["Si", 0.167, 0.3305, 0.6145], ["Si", 0.3291, 0.6693, 0.6156], ["Si", 0.3298, 0.1657, 0.6139], ["Si", 0.4977, 0.4984, 0.6152], ["Si", 0.6582, 0.8298, 0.614], ["Si", 0.5013, 0.0033, 0.6163], ["Si", 0.6672, 0.3332, 0.6156], ["Si", 0.8276, 0.6723, 0.6151], ["Si", 0.8356, 0.1698, 0.614], ["C", 0.1643, 0.6682, 0.6004], ["C", 0.3317, 0.9987, 0.6018], ["C", 0.1628, 0.1636, 0.6], ["C", 0.332, 0.5013, 0.6015], ["C", 0.4958, 0.8352, 0.6011], ["C", 0.4996, 0.3326, 0.6012], ["C", 0.6614, 0.6655, 0.6002], ["C", 0.8267, 0.9987, 0.6003], ["C", 0.6668, 0.1679, 0.6011], ["C", 0.8312, 0.5029, 0.6019], ["C", 0.996, 0.8341, 0.6002], ["C", 0.0014, 0.3349, 0.6003], ["Si", 0.1666, 0.667, 0.5582], ["Si", 0.3332, 0.9993, 0.5587], ["Si", 0.1659, 0.1659, 0.5579], ["Si", 0.3332, 0.5005, 0.5587], ["Si", 0.4991, 0.8339, 0.5585], ["Si", 0.5003, 0.3334, 0.5584], ["Si", 0.6656, 0.6662, 0.5581], ["Si", 0.8318, 0.9995, 0.558], ["Si", 0.6664, 0.1666, 0.5584], ["Si", 0.8326, 0.5006, 0.5587], ["Si", 0.9994, 0.8333, 0.5581], ["Si", 0.0006, 0.3337, 0.5581], ["C", 0.1667, 0.5, 0.5442], ["C", 0.3333, 0.8333, 0.5442], ["C", 0.1667, 1.0, 0.5442], ["C", 0.3333, 0.3333, 0.5442], ["C", 0.5, 0.6667, 0.5442], ["C", 0.5, 0.1667, 0.5442], ["C", 0.6667, 0.5, 0.5442], ["C", 0.8333, 0.8333, 0.5442], ["C", 0.6667, 1.0, 0.5442], ["C", 0.8333, 0.3333, 0.5442], ["C", 0.0, 0.6667, 0.5442], ["C", 0.0, 0.1667, 0.5442], ["Si", 0.1667, 0.5, 0.5017], ["Si", 0.3333, 0.8333, 0.5017], ["Si", 0.1667, 1.0, 0.5017], ["Si", 0.3333, 0.3333, 0.5017], ["Si", 0.5, 0.6667, 0.5017], ["Si", 0.5, 0.1667, 0.5017], ["Si", 0.6667, 0.5, 0.5017], ["Si", 0.8333, 0.8333, 0.5017], ["Si", 0.6667, 1.0, 0.5017], ["Si", 0.8333, 0.3333, 0.5017], ["Si", 0.0, 0.6667, 0.5017], ["Si", 0.0, 0.1667, 0.5017], ["C", 0.1667, 0.6667, 0.4875], ["C", 0.3333, 0.0, 0.4875], ["C", 0.1667, 0.1667, 0.4875], ["C", 0.3333, 0.5, 0.4875], ["C", 0.5, 0.8333, 0.4875], ["C", 0.5, 0.3333, 0.4875], ["C", 0.6667, 0.6667, 0.4875], ["C", 0.8333, 0.0, 0.4875], ["C", 0.6667, 0.1667, 0.4875], ["C", 0.8333, 0.5, 0.4875], ["C", 0.0, 0.8333, 0.4875], ["C", 0.0, 0.3333, 0.4875], ["Si", 0.1667, 0.6667, 0.4452], ["Si", 0.3333, 0.0, 0.4452], ["Si", 0.1667, 0.1667, 0.4452], ["Si", 0.3333, 0.5, 0.4452], ["Si", 0.5, 0.8333, 0.4452], ["Si", 0.5, 0.3333, 0.4452], ["Si", 0.6667, 0.6667, 0.4452], ["Si", 0.8333, 0.0, 0.4452], ["Si", 0.6667, 0.1667, 0.4452], ["Si", 0.8333, 0.5, 0.4452], ["Si", 0.0, 0.8333, 0.4452], ["Si", 0.0, 0.3333, 0.4452], ["C", 1.0, 0.5, 0.4312], ["C", 0.1667, 0.8333, 0.4312], ["C", 0.0, 0.0, 0.4312], ["C", 0.1667, 0.3333, 0.4312], ["C", 0.3333, 0.6667, 0.4312], ["C", 0.3333, 0.1667, 0.4312], ["C", 0.5, 0.5, 0.4312], ["C", 0.6667, 0.8333, 0.4312], ["C", 0.5, 1.0, 0.4312], ["C", 0.6667, 0.3333, 0.4312], ["C", 0.8333, 0.6667, 0.4312], ["C", 0.8333, 0.1667, 0.4312], ["Si", 1.0, 0.5, 0.3887], ["Si", 0.1667, 0.8333, 0.3887], ["Si", 0.0, 0.0, 0.3887], ["Si", 0.1667, 0.3333, 0.3887], ["Si", 0.3333, 0.6667, 0.3887], ["Si", 0.3333, 0.1667, 0.3887], ["Si", 0.5, 0.5, 0.3887], ["Si", 0.6667, 0.8333, 0.3887], ["Si", 0.5, 1.0, 0.3887], ["Si", 0.6667, 0.3333, 0.3887], ["Si", 0.8333, 0.6667, 0.3887], ["Si", 0.8333, 0.1667, 0.3887], ["C", 0.1667, 0.6667, 0.3746], ["C", 0.3333, 0.0, 0.3746], ["C", 0.1667, 0.1667, 0.3746], ["C", 0.3333, 0.5, 0.3746], ["C", 0.5, 0.8333, 0.3746], ["C", 0.5, 0.3333, 0.3746], ["C", 0.6667, 0.6667, 0.3746], ["C", 0.8333, 0.0, 0.3746], ["C", 0.6667, 0.1667, 0.3746], ["C", 0.8333, 0.5, 0.3746], ["C", 0.0, 0.8333, 0.3746], ["C", 0.0, 0.3333, 0.3746], ["H", 0.1667, 0.6667, 0.3506], ["H", 0.3333, 0.0, 0.3506], ["H", 0.1667, 0.1667, 0.3506], ["H", 0.3333, 0.5, 0.3506], ["H", 0.5, 0.8333, 0.3506], ["H", 0.5, 0.3333, 0.3506], ["H", 0.6667, 0.6667, 0.3506], ["H", 0.8333, 0.0, 0.3506], ["H", 0.6667, 0.1667, 0.3506], ["H", 0.8333, 0.5, 0.3506], ["H", 0.0, 0.8333, 0.3506], ["H", 0.0, 0.3333, 0.3506], ["Si", 0.0046, 0.5064, 0.0012], ["Si", 0.1649, 0.8357, 0.9998], ["Si", 1.0, 0.0019, 0.9999], ["Si", 0.1729, 0.3342, 0.0001], ["Si", 0.337, 0.6687, 0.0008], ["Si", 0.34, 0.1685, 0.9995], ["Si", 0.5049, 0.5029, 0.0], ["Si", 0.667, 0.8365, 0.0002], ["Si", 0.4981, 0.9968, 0.9993], ["Si", 0.673, 0.3347, 0.9998], ["Si", 0.8337, 0.6727, 0.9986], ["Si", 0.8414, 0.1715, 0.0], ["C", 0.1704, 0.671, 0.0143], ["C", 0.3345, 0.0009, 0.0137], ["C", 0.1707, 0.1673, 0.0134], ["C", 0.3367, 0.5011, 0.0139], ["C", 0.5009, 0.8346, 0.0147], ["C", 0.5051, 0.3353, 0.0136], ["C", 0.6685, 0.6696, 0.014], ["C", 0.8355, 0.003, 0.0143], ["C", 0.669, 0.1656, 0.013], ["C", 0.8361, 0.5047, 0.0134], ["C", 0.9996, 0.8355, 0.0139], ["C", 0.0066, 0.3385, 0.0139], ["Si", 0.1674, 0.6676, 0.0565], ["Si", 0.3334, 0.0, 0.0562], ["Si", 0.1674, 0.1665, 0.0562], ["Si", 0.3338, 0.5, 0.0564], ["Si", 0.5001, 0.8337, 0.0566], ["Si", 0.5009, 0.3335, 0.0562], ["Si", 0.6672, 0.6671, 0.0562], ["Si", 0.8335, 0.0003, 0.0564], ["Si", 0.6666, 0.1657, 0.056], ["Si", 0.8335, 0.5012, 0.0562], ["Si", 0.9995, 0.8334, 0.0562], ["Si", 0.0013, 0.3342, 0.0564], ["C", 0.1667, 0.5, 0.0705], ["C", 0.3333, 0.8333, 0.0705], ["C", 0.1667, 1.0, 0.0705], ["C", 0.3333, 0.3333, 0.0705], ["C", 0.5, 0.6667, 0.0705], ["C", 0.5, 0.1667, 0.0705], ["C", 0.6667, 0.5, 0.0705], ["C", 0.8333, 0.8333, 0.0705], ["C", 0.6667, 1.0, 0.0705], ["C", 0.8333, 0.3333, 0.0705], ["C", 0.0, 0.6667, 0.0705], ["C", 0.0, 0.1667, 0.0705], ["Si", 0.1667, 0.5, 0.1129], ["Si", 0.3333, 0.8333, 0.1129], ["Si", 0.1667, 1.0, 0.1129], ["Si", 0.3333, 0.3333, 0.1129], ["Si", 0.5, 0.6667, 0.1129], ["Si", 0.5, 0.1667, 0.1129], ["Si", 0.6667, 0.5, 0.1129], ["Si", 0.8333, 0.8333, 0.1129], ["Si", 0.6667, 1.0, 0.1129], ["Si", 0.8333, 0.3333, 0.1129], ["Si", 0.0, 0.6667, 0.1129], ["Si", 0.0, 0.1667, 0.1129], ["C", 0.1667, 0.6667, 0.1271], ["C", 0.3333, 0.0, 0.1271], ["C", 0.1667, 0.1667, 0.1271], ["C", 0.3333, 0.5, 0.1271], ["C", 0.5, 0.8333, 0.1271], ["C", 0.5, 0.3333, 0.1271], ["C", 0.6667, 0.6667, 0.1271], ["C", 0.8333, 0.0, 0.1271], ["C", 0.6667, 0.1667, 0.1271], ["C", 0.8333, 0.5, 0.1271], ["C", 0.0, 0.8333, 0.1271], ["C", 0.0, 0.3333, 0.1271], ["Si", 0.1667, 0.6667, 0.1694], ["Si", 0.3333, 0.0, 0.1694], ["Si", 0.1667, 0.1667, 0.1694], ["Si", 0.3333, 0.5, 0.1694], ["Si", 0.5, 0.8333, 0.1694], ["Si", 0.5, 0.3333, 0.1694], ["Si", 0.6667, 0.6667, 0.1694], ["Si", 0.8333, 0.0, 0.1694], ["Si", 0.6667, 0.1667, 0.1694], ["Si", 0.8333, 0.5, 0.1694], ["Si", 0.0, 0.8333, 0.1694], ["Si", 0.0, 0.3333, 0.1694], ["C", 1.0, 0.5, 0.1834], ["C", 0.1667, 0.8333, 0.1834], ["C", 0.0, 0.0, 0.1834], ["C", 0.1667, 0.3333, 0.1834], ["C", 0.3333, 0.6667, 0.1834], ["C", 0.3333, 0.1667, 0.1834], ["C", 0.5, 0.5, 0.1834], ["C", 0.6667, 0.8333, 0.1834], ["C", 0.5, 1.0, 0.1834], ["C", 0.6667, 0.3333, 0.1834], ["C", 0.8333, 0.6667, 0.1834], ["C", 0.8333, 0.1667, 0.1834], ["Si", 1.0, 0.5, 0.2259], ["Si", 0.1667, 0.8333, 0.2259], ["Si", 0.0, 0.0, 0.2259], ["Si", 0.1667, 0.3333, 0.2259], ["Si", 0.3333, 0.6667, 0.2259], ["Si", 0.3333, 0.1667, 0.2259], ["Si", 0.5, 0.5, 0.2259], ["Si", 0.6667, 0.8333, 0.2259], ["Si", 0.5, 1.0, 0.2259], ["Si", 0.6667, 0.3333, 0.2259], ["Si", 0.8333, 0.6667, 0.2259], ["Si", 0.8333, 0.1667, 0.2259], ["C", 0.1667, 0.6667, 0.24], ["C", 0.3333, 0.0, 0.24], ["C", 0.1667, 0.1667, 0.24], ["C", 0.3333, 0.5, 0.24], ["C", 0.5, 0.8333, 0.24], ["C", 0.5, 0.3333, 0.24], ["C", 0.6667, 0.6667, 0.24], ["C", 0.8333, 0.0, 0.24], ["C", 0.6667, 0.1667, 0.24], ["C", 0.8333, 0.5, 0.24], ["C", 0.0, 0.8333, 0.24], ["C", 0.0, 0.3333, 0.24], ["H", 0.1667, 0.6667, 0.264], ["H", 0.3333, 0.0, 0.264], ["H", 0.1667, 0.1667, 0.264], ["H", 0.3333, 0.5, 0.264], ["H", 0.5, 0.8333, 0.264], ["H", 0.5, 0.3333, 0.264], ["H", 0.6667, 0.6667, 0.264], ["H", 0.8333, 0.0, 0.264], ["H", 0.6667, 0.1667, 0.264], ["H", 0.8333, 0.5, 0.264], ["H", 0.0, 0.8333, 0.264], ["H", 0.0, 0.3333, 0.264], ["O", 0.4029, 0.6772, 0.8543], ["Tm", 0.4494, 0.0917, 0.8671], ["Tm", 0.0306, 0.1357, 0.788], ["O", 0.6833, 0.3325, 0.963], ["Tm", 0.3085, 0.9004, 0.8025], ["O", 0.6436, 0.8151, 0.6509], ["O", 0.3577, 0.3563, 0.9107], ["O", 0.8107, 0.0116, 0.7732], ["O", 0.2441, 0.5313, 0.7098], ["Tm", 0.5912, 0.8767, 0.8749], ["O", 0.079, 0.7367, 0.9], ["O", 0.8623, 0.1904, 0.9634], ["O", 0.9701, 0.9007, 0.7061], ["O", 0.8244, 0.7146, 0.8522], ["Tm", 0.2032, 0.6689, 0.8687], ["Tm", 0.1795, 0.1509, 0.9351], ["O", 0.5488, 0.1887, 0.907], ["Tm", 0.6232, 0.5807, 0.7435], ["O", 0.603, 0.7012, 0.9018], ["O", 0.2432, 0.2125, 0.7631], ["O", 0.1684, 0.3145, 0.651], ["Tm", 0.7812, 0.355, 0.871], ["O", 0.5764, 0.3718, 0.7582], ["Tm", 0.6095, 0.8827, 0.7434], ["O", 0.1416, 0.4152, 0.7682], ["O", 0.6682, 0.3238, 0.6533], ["O", 0.6652, 0.8416, 0.9641], ["O", 0.7421, 0.0202, 0.7032], ["O", 0.8033, 0.576, 0.7184], ["Hf", 0.2569, 0.3785, 0.7384], ["O", 0.6432, 0.1055, 0.853], ["Tm", 0.4098, 0.5671, 0.9293], ["O", 0.9704, 0.9955, 0.6501], ["O", 0.1065, 0.2396, 0.7107], ["O", 0.6718, 0.8692, 0.8283], ["O", 0.0104, 0.5162, 0.964], ["Hf", 0.7977, 0.7944, 0.8133], ["O", 0.5094, 0.9075, 0.7863], ["O", 0.0358, 0.9968, 0.9023], ["O", 0.4111, 0.89, 0.8932], ["O", 0.4395, 0.1331, 0.8], ["Tm", 0.5884, 0.3554, 0.8055], ["Tm", 0.45, 0.6235, 0.6823], ["O", 0.2415, 0.9006, 0.8485], ["Tm", 0.9113, 0.5892, 0.9304], ["O", 0.997, 0.008, 0.9631], ["Tm", 0.8138, 0.8756, 0.9311], ["Tm", 0.6773, 0.1287, 0.9351], ["O", 0.7236, 0.5021, 0.9013], ["O", 0.5878, 0.2081, 0.7135], ["O", 0.7674, 0.3224, 0.7927], ["Tm", 0.996, 0.7721, 0.7435], ["Tm", 0.5387, 0.3506, 0.9329], ["O", 0.497, 0.4907, 0.6523], ["Tm", 0.1415, 0.101, 0.6823], ["Hf", 0.7037, 0.1687, 0.6824], ["O", 0.1796, 0.3293, 0.9623], ["Tm", 0.0134, 0.4568, 0.8026], ["O", 0.6467, 0.7417, 0.71], ["Tm", 0.6097, 0.555, 0.8675], ["Tm", 0.2282, 0.6641, 0.7464], ["O", 0.9886, 0.5059, 0.8495], ["Tm", 0.0398, 0.8702, 0.8673], ["Tm", 0.3162, 0.8925, 0.6852], ["O", 0.5071, 0.501, 0.9633], ["O", 0.44, 0.4346, 0.7118], ["O", 0.0032, 0.5035, 0.6507], ["O", 0.1439, 0.8247, 0.6519], ["O", 0.487, 0.9846, 0.9622], ["O", 0.8624, 0.3489, 0.9125], ["O", 0.4588, 0.6377, 0.759], ["O", 0.8709, 0.3439, 0.7031], ["Tm", 0.3872, 0.137, 0.7502], ["O", 0.3262, 0.1676, 0.6506], ["O", 0.7437, 0.0057, 0.9086], ["Tm", 0.7883, 0.3938, 0.7426], ["O", 0.2368, 0.6681, 0.8014], ["O", 0.8237, 0.6912, 0.6518], ["O", 0.9922, 0.5724, 0.7619], ["O", 0.5767, 0.338, 0.8533], ["Tm", 0.7185, 0.0938, 0.8078], ["Tm", 0.4524, 0.6878, 0.8079], ["O", 0.951, 0.2343, 0.8156], ["O", 0.5127, 0.0172, 0.6541], ["O", 0.2144, 0.5704, 0.9114], ["O", 0.3282, 0.6783, 0.6523], ["O", 0.2169, 0.9011, 0.7615], ["O", 0.3091, 0.0829, 0.7045], ["O", 0.1223, 0.7249, 0.7099], ["O", 0.4203, 0.8389, 0.7196], ["O", 0.1557, 0.8321, 0.9633], ["Hf", 0.8019, 0.8876, 0.6824], ["O", 0.8324, 0.6832, 0.9614], ["Tm", 0.4923, 0.3089, 0.6809], ["Tm", 0.0669, 0.3851, 0.6815], ["Tm", 0.9471, 0.6313, 0.6784], ["O", 0.9993, 0.9584, 0.8181], ["O", 0.3395, 0.6682, 0.9639], ["O", 0.8077, 0.728, 0.7716], ["Tm", 0.0428, 0.3811, 0.9361], ["Tm", 0.2968, 0.8077, 0.9355], ["O", 0.5864, 0.5726, 0.8163], ["O", 0.8474, 0.182, 0.6509], ["O", 0.3507, 0.1744, 0.9623]]}, "definitions": "The barrier for holes is the channel's valence edge less the insulator's, and that for electrons is the insulator's conduction edge less the channel's. By our own rule, the glass's valence edge passes over one filled level for every 20 anions, which in oxides usually puts it 0.2 to 0.7 eV under the highest, and with nitrogen can put it further. Its conduction edge passes over up to as many empty levels that are spread over fewer than ten atoms.", "run_times": ["r²SCAN and HSE06 on the channel's crystal in our DFT code (8 atoms): 8 s on 16 vCPUs (Intel Xeon).", "melt, quench and vibrations of the glass with PET-MAD, 6 runs (102 atoms): 2,178 to 2,396 s each on 4 vCPUs (AMD EPYC).", "r²SCAN relaxation of the glass in our DFT code, 6 runs (102 atoms): 205 to 801 s each on 16 vCPUs (Intel Xeon).", "levels of the glass in our DFT code, once with HSE06 and twice with dielectric-dependent PBE0, 6 runs (102 atoms): 375 to 832 s each on 16 vCPUs (Intel Xeon).", "melt and quench of the insulator on the channel with PET-MAD, 10 runs (272 atoms): 679 to 2,833 s each on 16 vCPUs (AMD EPYC, Intel Xeon).", "r²SCAN relaxation of the stack in our DFT code, 10 runs (368 atoms): 274 to 863 s each on 16 vCPUs (Intel Xeon)."]}